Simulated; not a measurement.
{"formula": "NbV2WMo5", "space_group": "Cmc2_1", "property": "relaxed structure and formation energy", "method": {"name": "r²SCAN", "program": "dft", "known_error": "On alloys and other crystals with few anions or none in our tests, it missed measured formation enthalpies by 0.05 eV per atom and volumes by 1.5% on average. Its competing phases and elements may have used any of our builds. Put on one zero, their energies agreed within 0.13 meV per atom in nine of ten, but about one magnetic run in fifty ended in another state."}, "notes": ["A learned potential took the relaxation's first steps, and DFT finished it. No distortion of lower symmetry was looked for, except any that an order of spins or orbitals brings, so the crystal may be unstable against one.", "The values with spin–orbit coupling rest on a further run, with no atom moved. All the others leave it out.", "The hull is built from a list of measured and predicted phases of these elements, in the same method. Most of those were relaxed by a learned potential and then loosely by DFT, which in a few left the potential's cell as it was.", "In our tests the cohesive energies of 22 transition metals missed by 0.4 eV per atom on average, and a compound carries its elements' errors in proportion.", "The states at the Fermi level are averaged over about 0.1 eV.", "A label such as V1 counts that element's sites, in the structure's order.", "The formation energy is relative to bcc Nb, bcc V, bcc W and bcc Mo.", "Our list of phases has no other structure of this formula, so none was compared."], "values": {"formation_energy_eV_per_atom": -0.079, "energy_above_hull_meV_per_atom": 44, "cohesive_energy_eV_per_atom": 5.85, "band_gap_eV": 0.0, "states_at_fermi_level_per_eV_per_atom": 0.54, "unenhanced_sommerfeld_coefficient_mJ_per_K2_per_mol_of_atoms": 1.27, "density_g_per_cm3": 10.32, "volume_Å3_per_atom": 15.34, "magnetic_order": "none", "formation_energy_with_spin_orbit_eV_per_atom": -0.076, "band_gap_with_spin_orbit_eV": 0.0, "states_at_fermi_level_with_spin_orbit_per_eV_per_atom": 0.54, "dimensions_of_bonding": 3, "is_polar": true, "nearest_neighbours_Å": {"V–W": 2.66, "V–Mo": 2.68, "Mo–Mo": 2.69, "W–Mo": 2.7, "Nb–V": 2.72}, "neighbours": {"Nb": "4 V at 2.72 Å, 6 Mo (2 at 2.74 and 4 at 3.09 to 3.18 Å), 2 W at 2.76 Å and 2 Nb at 3.13 Å", "V1": "2 W at 2.66 Å, 7 Mo (4 at 2.70 to 2.72 and 3 at 3.10 to 3.16 Å), 2 Nb at 2.72 Å and 3 V (2 at 3.13 and 1 at 3.17 Å)", "V2": "8 Mo (6 at 2.68 to 2.72 and 2 at 3.08 to 3.10 Å), 2 Nb at 2.72 Å, 3 V (2 at 3.13 and 1 at 3.17 Å) and 1 W at 3.17 Å", "W": "3 V (2 at 2.66 and 1 at 3.17 Å), 7 Mo (4 at 2.70 to 2.72 and 3 at 3.11 to 3.20 Å), 2 Nb at 2.76 Å and 2 W at 3.13 Å", "Mo1 and Mo2": "8 Mo (4 at 2.69 to 2.72 and 4 at 3.12 to 3.16 Å), 4 V at 2.68 to 2.72 Å, 1 Nb at 3.09 to 3.14 Å and 1 W at 3.11 to 3.12 Å", "Mo3": "2 W at 2.70 Å, 8 Mo (4 at 2.71 to 2.72 and 4 at 3.12 to 3.13 Å), 3 V (2 at 2.72 and 1 at 3.11 Å) and 1 Nb at 3.13 Å", "Mo4": "9 Mo (6 at 2.69 to 2.74 and 3 at 3.13 to 3.16 Å), 2 W at 2.72 Å, 2 V at 3.10 Å and 1 Nb at 3.18 Å", "Mo5": "9 Mo (6 at 2.69 to 2.74 and 3 at 3.13 Å), 2 Nb at 2.74 Å, 2 V at 3.08 and 3.16 Å and 1 W at 3.20 Å"}, "lowest_mixture_of_other_formulas": [{"formula": "VMo2", "space_group": "I4/mmm", "share_of_atoms": 0.588, "formation_energy_eV_per_atom": -0.131, "structure_is_from": "Alexandria"}, {"formula": "Nb4Mo5", "space_group": "P-3m1", "share_of_atoms": 0.176, "formation_energy_eV_per_atom": -0.133, "structure_is_by_analogy": true}, {"formula": "NbWMo2", "space_group": "Fm-3m", "share_of_atoms": 0.131, "formation_energy_eV_per_atom": -0.107, "structure_is_from": "OQMD"}, {"formula": "VW3", "space_group": "Fm-3m", "share_of_atoms": 0.105, "formation_energy_eV_per_atom": -0.092, "structure_is_from": "the Materials Project"}], "energy_above_that_mixture_meV_per_atom": 44}, "structure": {"cell": {"a": 3.129, "b": 13.296, "c": 13.275}, "sites": [["Nb", "4a", 0, 0.0817, 0], ["V", "4a", 0, 0.4143, 0.0011], ["V", "4a", 0, 0.417, 0.3326], ["W", "4a", 0, 0.2472, 0.5007], ["Mo", "4a", 0, 0.0822, 0.3351], ["Mo", "4a", 0, 0.0838, 0.6688], ["Mo", "4a", 0, 0.25, 0.8348], ["Mo", "4a", 0, 0.2515, 0.1685], ["Mo", "4a", 0, 0.4181, 0.6699]], "relaxed_in": "r²SCAN", "before_relaxation": {"source": "a calculated one from the Alexandria database", "space_group": "Cmc2_1", "cell": {"a": 3.148, "b": 13.372, "c": 13.343}, "sites": [["Nb", "4a", 0, 0.0816, 0], ["V", "4a", 0, 0.4143, 0.0013], ["V", "4a", 0, 0.4169, 0.3324], ["W", "4a", 0, 0.2473, 0.5008], ["Mo", "4a", 0, 0.0822, 0.3353], ["Mo", "4a", 0, 0.0839, 0.669], ["Mo", "4a", 0, 0.25, 0.8348], ["Mo", "4a", 0, 0.2512, 0.1685], ["Mo", "4a", 0, 0.4181, 0.6702]]}}, "notes_on_the_results": {"notes": ["No lower state came from starting with parallel or opposed spins."]}, "run_times": {"relaxation_and_ground_state": ["The learned potential PET-OMat, first guess at the structure, which DFT may not use (18 atoms): 6 s on 4 vCPUs (AMD EPYC).", "r²SCAN single point, 2 runs (18 atoms): 71 s (160 k-points, light settings) and 82 s (48 k-points, spin-polarised) on 4 vCPUs (Intel Xeon).", "r²SCAN single point, 9 runs: from 31 s (18 atoms, 160 k-points, spin-polarised, light settings) to 2.1 min (36 atoms, 80 k-points, spin-polarised, light settings) on 16 vCPUs, summing to 7.6 min.", "r²SCAN relaxation (18 atoms, 160 k-points, 6 steps): 48 s on 16 vCPUs (Intel Xeon).", "r²SCAN single point with band energies (18 atoms, 225 k-points, bands at 147 k-points): 44 s on 16 vCPUs (Intel Xeon).", "r²SCAN single point with density of states (18 atoms, 96 k-points, 768-point k-mesh for the density of states): 36 s on 16 vCPUs (Intel Xeon).", "r²SCAN+SOC single point with density of states (18 atoms, 96 k-points, 768-point k-mesh for the density of states): 3.0 min on 16 vCPUs (Intel Xeon).", "Together these used 3.6 vCPU-hours."]}}